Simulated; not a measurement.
{"formula": "Y3Mg3PdCuZn", "space_group": "P-6", "property": "electric field gradients and quadrupole couplings", "method": {"name": "r²SCAN", "program": "our DFT code", "known_error": "In our tests on 74 crystals, 83 quadrupole couplings of various elements lay typically 10% from the measured ones, and within 25% four times in five, though small ones can be far off."}, "notes": ["The gradients are for atoms at rest. Vzz is the tensor's principal value of largest size. A coupling is the size of eQVzz/h, for the isotope's tabulated quadrupole moment Q (Stone, IAEA, INDC(NDS)-0833, 2021).", "The gradient at Pd is what is left of large parts that cancel. In our repeats of gradients over 0.3 × 10²¹ V/m² that passed our other checks, our DFT code's and VASP's sizes differed by over a quarter at 3 of 36 sites of Pd and 12 of 55 of Pt."], "caution": "Some of these results are doubtful; see the notes after them.", "values": {"sites": {"Y": {"Vzz_1e21_V_per_m2": 3.11, "asymmetry": 0.0}, "Mg": {"Vzz_1e21_V_per_m2": -0.17, "asymmetry": 0.95, "isotope": "25Mg", "quadrupole_coupling_size_MHz": 0.818, "highest_NQR_line_MHz": 0.218}, "Pd": {"Vzz_1e21_V_per_m2": 9.41, "asymmetry": 0.0, "isotope": "105Pd", "quadrupole_coupling_size_MHz": 150, "highest_NQR_line_MHz": 45.1}, "Cu": {"Vzz_1e21_V_per_m2": 0.93, "asymmetry": 0.0, "Vzz_axis": "along c", "isotope": "63Cu", "quadrupole_coupling_size_MHz": 4.95, "highest_NQR_line_MHz": 2.48}, "Zn": {"Vzz_1e21_V_per_m2": 2.01, "asymmetry": 0.0, "isotope": "67Zn", "quadrupole_coupling_size_MHz": 5.94, "highest_NQR_line_MHz": 1.78}}}, "structure": {"cell": {"a": 7.545, "c": 3.997}, "sites": [["Y", "3j", 0.3233, 0.0741, 0], ["Mg", "3k", 0.0914, 0.6632, 0.5], ["Pd", "1b", 0, 0, 0.5], ["Cu", "1c", "1/3", "2/3", 0], ["Zn", "1f", "2/3", "1/3", 0.5]], "relaxed_in": "r²SCAN", "starting_structure": "a calculated one from the Open Quantum Materials Database"}, "ground_state": {"method": "r²SCAN", "program": "our DFT code", "energy_above_hull_meV_per_atom": 3, "magnetic_order": "none"}, "notes_on_the_results": {"notes": ["By Löwdin's projections, Cu's d orbitals hold 9.81 electrons, and dxy + dx²−y² − (dxz + dyz)/2 − dz² is −0.02, with z along the axis of Vzz. These counts move charge from anions to cations, so they compare only between sites with like neighbours, and to about 0.03 electron. A positive imbalance makes Vzz more positive, but uneven p orbitals, which aren't counted, often outweigh it.", "At Y, Mg, Pd and Zn, a coarser mesh of k-points may change the gradient by up to a quarter, or by 0.04 × 10²¹ V/m² where it is small.", "Where the asymmetry is near 1, Vzz's sign and axis say little."]}, "run_times": {"this_property": ["Our DFT code, r²SCAN single point with electric field gradients, 2 runs (9 atoms): 16 s (1,200 k-points) and 35 s (2,541 k-points) on 16 vCPUs (AMD EPYC).", "Our DFT code, r²SCAN single point (9 atoms, 637 k-points): 34 s on 4 vCPUs (AMD EPYC).", "Together these used 16 vCPU-minutes."]}}